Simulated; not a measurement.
{"formula": "C15H9BrCl2O", "space_group": "P-1", "property": "electric field gradients and quadrupole couplings", "method": {"name": "r²SCAN+rVV10", "program": "dft", "known_error": "In our tests on 74 crystals, 83 quadrupole couplings of various elements lay typically 10% from the measured ones, and within 25% four times in five, though small ones can be far off."}, "notes": ["The gradients are for atoms at rest. Vzz is the tensor's principal value of largest size. A coupling is the size of eQVzz/h, for the isotope's tabulated quadrupole moment Q (Stone, IAEA, INDC(NDS)-0833, 2021). A site's number counts its element's sites in the structure's order.", "Our tests had no ²H. Where water or a CH₃, NH₃ or NH₄ group turns, a measured coupling is an average, and can be far smaller.", "The remaining notes are on the crystal's structure and ground state.", "In a crystal of molecules, the gap in r²SCAN+rVV10 was typically 35 to 45% narrower than by G₀W₀ in our tests."], "values": {"sites": {"C1": {"Vzz_1e21_V_per_m2": 4.43, "asymmetry": 0.2}, "C2": {"Vzz_1e21_V_per_m2": -2.94, "asymmetry": 0.75}, "C3": {"Vzz_1e21_V_per_m2": 2.43, "asymmetry": 0.24}, "C4": {"Vzz_1e21_V_per_m2": 2.9, "asymmetry": 0.27}, "C5": {"Vzz_1e21_V_per_m2": 4.1, "asymmetry": 0.31}, "C6": {"Vzz_1e21_V_per_m2": 2.27, "asymmetry": 0.48}, "C7": {"Vzz_1e21_V_per_m2": -3.13, "asymmetry": 0.64}, "C8": {"Vzz_1e21_V_per_m2": 3.15, "asymmetry": 0.1}, "C9": {"Vzz_1e21_V_per_m2": 3.17, "asymmetry": 0.08}, "C10": {"Vzz_1e21_V_per_m2": 2.56, "asymmetry": 0.24}, "C11": {"Vzz_1e21_V_per_m2": 2.61, "asymmetry": 0.36}, "C12": {"Vzz_1e21_V_per_m2": 2.74, "asymmetry": 0.23}, "C13": {"Vzz_1e21_V_per_m2": 2.63, "asymmetry": 0.25}, "C14": {"Vzz_1e21_V_per_m2": -3.55, "asymmetry": 0.42}, "C15": {"Vzz_1e21_V_per_m2": 3.09, "asymmetry": 0.03}, "H1": {"Vzz_1e21_V_per_m2": 2.74, "asymmetry": 0.04, "isotope": "2H", "quadrupole_coupling_size_MHz": 0.189, "highest_NQR_line_MHz": 0.144}, "H2": {"Vzz_1e21_V_per_m2": 2.86, "asymmetry": 0.06, "isotope": "2H", "quadrupole_coupling_size_MHz": 0.197, "highest_NQR_line_MHz": 0.151}, "H3": {"Vzz_1e21_V_per_m2": 2.83, "asymmetry": 0.05, "isotope": "2H", "quadrupole_coupling_size_MHz": 0.195, "highest_NQR_line_MHz": 0.149}, "H4": {"Vzz_1e21_V_per_m2": 2.86, "asymmetry": 0.06, "isotope": "2H", "quadrupole_coupling_size_MHz": 0.198, "highest_NQR_line_MHz": 0.151}, "H5": {"Vzz_1e21_V_per_m2": 2.87, "asymmetry": 0.07, "isotope": "2H", "quadrupole_coupling_size_MHz": 0.198, "highest_NQR_line_MHz": 0.152}, "H6": {"Vzz_1e21_V_per_m2": 2.79, "asymmetry": 0.08, "isotope": "2H", "quadrupole_coupling_size_MHz": 0.193, "highest_NQR_line_MHz": 0.149}, "H7": {"Vzz_1e21_V_per_m2": 2.82, "asymmetry": 0.08, "isotope": "2H", "quadrupole_coupling_size_MHz": 0.195, "highest_NQR_line_MHz": 0.15}, "H8": {"Vzz_1e21_V_per_m2": 2.87, "asymmetry": 0.06, "isotope": "2H", "quadrupole_coupling_size_MHz": 0.198, "highest_NQR_line_MHz": 0.152}, "H9": {"Vzz_1e21_V_per_m2": 2.83, "asymmetry": 0.08, "isotope": "2H", "quadrupole_coupling_size_MHz": 0.196, "highest_NQR_line_MHz": 0.15}, "O": {"Vzz_1e21_V_per_m2": -17.2, "asymmetry": 0.13, "isotope": "17O", "quadrupole_coupling_size_MHz": 10.7, "highest_NQR_line_MHz": 3.19}, "Br": {"Vzz_1e21_V_per_m2": 74.3, "asymmetry": 0.12, "isotope": "79Br", "quadrupole_coupling_size_MHz": 554, "highest_NQR_line_MHz": 278}, "Cl1": {"Vzz_1e21_V_per_m2": 36.0, "asymmetry": 0.2, "Vzz_axis": "towards a neighbouring C", "isotope": "35Cl", "quadrupole_coupling_size_MHz": 71.2, "highest_NQR_line_MHz": 35.8}, "Cl2": {"Vzz_1e21_V_per_m2": 36.3, "asymmetry": 0.16, "Vzz_axis": "towards a neighbouring C", "isotope": "35Cl", "quadrupole_coupling_size_MHz": 71.6, "highest_NQR_line_MHz": 36.0}}}, "structure": {"cell": {"a": 5.835, "b": 7.466, "c": 14.687, "alpha": 82.67, "beta": 88.97, "gamma": 88.17}, "sites": [["C", "2i", 0.0131, 0.2953, 0.46], ["C", "2i", 0.0427, 0.4863, 0.2112], ["C", "2i", 0.0597, 0.6098, 0.6307], ["C", "2i", 0.0992, 0.3977, 0.2968], ["C", "2i", 0.1134, 0.8387, 0.3883], ["C", "2i", 0.1668, 0.7769, 0.4758], ["C", "2i", 0.1719, 0.4258, 0.802], ["C", "2i", 0.1921, 0.9415, 0.2259], ["C", "2i", 0.276, 0.5257, 0.6448], ["C", "2i", 0.265, 0.9221, 0.3174], ["C", "2i", 0.33, 0.4317, 0.7297], ["C", "2i", 0.3292, 0.0186, 0.1546], ["C", "2i", 0.3824, 0.9327, 0.735], ["C", "2i", 0.4586, 0.919, 0.825], ["C", "2i", 0.4807, 0.9866, 0.3357], ["H", "2i", 0.0626, 0.1778, 0.6318], ["H", "2i", 0.0254, 0.8938, 0.2106], ["H", "2i", 0.2663, 0.3317, 0.3077], ["H", "2i", 0.2183, 0.8794, 0.7207], ["H", "2i", 0.2714, 0.0304, 0.0844], ["H", "2i", 0.341, 0.7788, 0.5002], ["H", "2i", 0.4017, 0.529, 0.5894], ["H", "2i", 0.4943, 0.3619, 0.741], ["H", "2i", 0.4586, 0.0254, 0.5944], ["O", "2i", 0.2186, 0.2776, 0.4781], ["Br", "2i", 0.2723, 0.8095, 0.9219], ["Cl", "2i", 0.2393, 0.3084, 0.9068], ["Cl", "2i", 0.2368, 0.4893, 0.1217]], "relaxed_in": "r²SCAN+rVV10", "starting_structure": "a measured one from the Crystallography Open Database"}, "ground_state": {"method": "r²SCAN+rVV10", "program": "dft", "energy_above_hull_meV_per_atom": 230, "magnetic_order": "none"}, "notes_on_the_results": {"notes": ["By Löwdin's projections, Cl1's p orbital along the axis of Vzz holds 1.26 electrons, and the two across it 1.93 each on average; Cl2's p orbital along the axis of Vzz holds 1.26 electrons, and the two across it 1.93 each on average. These counts move charge from anions to cations, so they compare only between sites with like neighbours, and to about 0.03 electron. In our tests such counts followed large changes of a gradient, but not always those of about 10%.", "The remaining notes are on the crystal's structure and ground state.", "Its volume ends 6% smaller than in the measured structure from which it began. The calculation leaves out thermal and zero-point expansion."]}, "run_times": {"this_property": ["r²SCAN+rVV10 single point with electric field gradients (56 atoms, 70 k-points): 29 s on 16 vCPUs (Intel Xeon).", "r²SCAN+rVV10 single point (56 atoms, 70 k-points): 71 s on 16 vCPUs (Intel Xeon).", "Together these used 27 vCPU-minutes."]}}